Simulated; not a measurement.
{"formula": "Ca2CuSn2", "space_group": "C2/m", "property": "relaxed structure and formation energy", "method": {"name": "r²SCAN", "program": "dft", "known_error": "On alloys and other crystals with few anions or none in our tests, it missed measured formation enthalpies by 0.05 eV per atom and volumes by 1.5% on average. Its competing phases and elements may have used one too. Put on one zero, their energies agreed within 0.13 meV per atom in nine of ten, but about one magnetic run in fifty ended in another state."}, "notes": ["A learned potential took the relaxation's first steps, and DFT finished it. No distortion of lower symmetry was looked for, except any that an order of spins or orbitals brings, so the crystal may be unstable against one.", "The values with spin–orbit coupling rest on a further run, with no atom moved. All the others leave it out.", "The hull is built from a list of measured and predicted phases of these elements, in the same method. Most of those were relaxed by a learned potential and then loosely by DFT, which in a few left the potential's cell as it was.", "In our tests the cohesive energies of 22 transition metals missed by 0.4 eV per atom on average, and a compound carries its elements' errors in proportion.", "The states at the Fermi level are averaged over about 0.1 eV.", "A label such as Ca1 counts that element's sites, in the structure's order.", "The formation energy is relative to fcc Ca, fcc Cu and grey Sn.", "Our list of phases has no other structure of this formula, so none was compared.", "r²SCAN puts grey tin, the reference for Sn, about 0.1 eV per atom too far below white tin, the metal (against the real difference in Mehl et al., arXiv:2010.07168). So a metal's formation energy can be about 0.1 eV too high for each Sn atom, as our fit to measured intermetallics also finds, with a wide scatter. That changes its energy above the hull only where elemental Sn is a competing phase."], "values": {"formation_energy_eV_per_atom": -0.598, "energy_above_hull_meV_per_atom": 3, "cohesive_energy_eV_per_atom": 3.51, "band_gap_eV": 0.0, "states_at_fermi_level_per_eV_per_atom": 0.31, "unenhanced_sommerfeld_coefficient_mJ_per_K2_per_mol_of_atoms": 0.73, "density_g_per_cm3": 5.0, "volume_Å3_per_atom": 25.31, "magnetic_order": "none", "formation_energy_with_spin_orbit_eV_per_atom": -0.599, "band_gap_with_spin_orbit_eV": 0.0, "states_at_fermi_level_with_spin_orbit_per_eV_per_atom": 0.31, "dimensions_of_bonding": 3, "is_polar": false, "nearest_neighbours_Å": {"Cu–Sn": 2.64, "Ca–Sn": 3.21}, "neighbours": {"Ca1": "7 Sn at 3.21 to 3.44 Å, 4 Cu (2 at 3.23, 1 at 3.32 and 1 at 3.39 Å) and 4 Ca (1 at 3.82, 1 at 3.83 and 2 at 4.05 Å)", "Ca2": "6 Sn (2 at 3.25, 2 at 3.27 and 2 at 3.31 Å), 2 Cu at 3.41 Å and 6 Ca at 3.69 to 4.06 Å", "Cu": "4 Sn (2 at 2.64, 1 at 2.68 and 1 at 2.83 Å) and 6 Ca at 3.23 to 3.41 Å", "Sn1": "3 Cu (2 at 2.64 and 1 at 2.83 Å), 1 Sn at 2.99 Å and 6 Ca at 3.24 to 3.44 Å", "Sn2": "1 Cu at 2.68 Å, 1 Sn at 2.92 Å and 7 Ca at 3.21 to 3.31 Å"}, "shortest_distances_of_other_pairs_Å": {"Cu–Cu": 3.88}, "lowest_mixture_of_other_formulas": [{"formula": "Ca3CuSn3", "space_group": "C2/m", "share_of_atoms": 0.933, "formation_energy_eV_per_atom": -0.644, "structure_is_from": "Alexandria"}, {"formula": "Cu", "share_of_atoms": 0.067}], "energy_above_that_mixture_meV_per_atom": 3}, "structure": {"cell": {"a": 11.152, "b": 4.603, "c": 11.147, "beta": 117.8}, "sites": [["Ca", "4i", 0.0121, 0, 0.3348], ["Ca", "4i", 0.1853, 0, 0.1082], ["Cu", "4i", 0.2782, 0, 0.6508], ["Sn", "4i", 0.3486, 0, 0.4371], ["Sn", "4i", 0.4837, 0, 0.1227]], "relaxed_in": "r²SCAN", "before_relaxation": {"source": "a calculated one from the Alexandria database", "space_group": "C2/m", "cell": {"a": 11.217, "b": 4.632, "c": 11.202, "beta": 117.53}, "sites": [["Ca", "4i", 0.0102, 0, 0.334], ["Ca", "4i", 0.1845, 0, 0.1081], ["Cu", "4i", 0.2798, 0, 0.6528], ["Sn", "4i", 0.3482, 0, 0.4375], ["Sn", "4i", 0.4815, 0, 0.1225]]}}, "notes_on_the_results": {"notes": ["The relaxed crystal is itself among the listed phases, one from Alexandria.", "No moments survive from a start with parallel spins."]}, "run_times": {"relaxation_and_ground_state": ["The learned potential PET-MAD, first guess at the structure, which DFT may not use (10 atoms): 11 s on 4 vCPUs (AMD EPYC).", "r²SCAN single point, 2 runs (10 atoms): 16 s (128 k-points, light settings) and 21 s (40 k-points, spin-polarised) on 4 vCPUs (AMD EPYC).", "r²SCAN single point, 2 runs (10 atoms): 9 s (128 k-points, spin-polarised, light settings) and 14 s (450 k-points) on 16 vCPUs (AMD EPYC).", "r²SCAN relaxation (10 atoms, 192 k-points, 5 steps): 13 s on 16 vCPUs (AMD EPYC).", "r²SCAN single point with band energies (10 atoms, 200 k-points, bands at 278 k-points): 23 s on 16 vCPUs (AMD EPYC).", "r²SCAN single point with density of states (10 atoms, 100 k-points, 800-point k-mesh for the density of states): 19 s on 16 vCPUs (AMD EPYC).", "r²SCAN+SOC single point with density of states (10 atoms, 100 k-points, 800-point k-mesh for the density of states): 58 s on 16 vCPUs (AMD EPYC).", "Together these used 39 vCPU-minutes."]}}